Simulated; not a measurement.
{"formula": "La2SiO5", "space_group": "C2/c", "property": "effective masses", "method": {"name": "r²SCAN without spin–orbit coupling or phonons, as the bare bands' conductivity masses, averaged over each edge's carriers at 300 K", "program": "The DFT code and BoltzTraP2 26.3.1", "known_error": "We have no test on bands as narrow as its holes', whose masses depend strongly on the functional, and whose real carriers often hop as small polarons, while in our tests the electrons' masses of 12 semiconductors were 8% off HSE06's."}, "notes": ["A carrier's mass is the harmonic mean over directions.", "The distance to the next band is the least at one k-point, among the states within 0.1 eV of the edge.", "A density-of-states mass gives the effective density of states at 300 K, and can lie under the conductivity mass where a band isn't parabolic.", "The remaining notes are on the crystal's structure and ground state.", "The gap in r²SCAN is typically 20 to 30% too narrow, by our tests."], "caution": "The crystal's structure or ground state is in some doubt; see the notes after the results.", "values": {"electron_mass_mₑ": 1.3, "electron_masses_by_direction_mₑ": {"at 15° from a": 1.1, "at 15° from the normal to the ab plane": 1.4, "along b": 1.5}, "electron_density_of_states_mass_mₑ": 1.1, "effective_density_of_conduction_states_at_300_K_per_cm3": 2.9e+19, "conduction_bottom_at": "Γ", "distance_to_the_next_conduction_band_eV": 0.04, "hole_mass_mₑ": 5.8, "hole_masses_by_direction_mₑ": {"along a": 2.8, "along b": 12, "normal to the ab plane": 13}, "hole_density_of_states_mass_mₑ": 6.4, "effective_density_of_valence_states_at_300_K_per_cm3": 4.1e+20, "valence_top_at": "Γ", "distance_to_the_next_valence_band_eV": 0.0}, "structure": {"cell": {"a": 14.846, "b": 7.052, "c": 11.072, "beta": 121.6}, "sites": [["La", "8f", 0.0369, 0.2495, 0.4628], ["La", "8f", 0.1461, 0.1235, 0.8313], ["Si", "8f", 0.1787, 0.4153, 0.3126], ["O", "8f", 0.0167, 0.0891, 0.8947], ["O", "8f", 0.0964, 0.5143, 0.1589], ["O", "8f", 0.118, 0.2203, 0.3124], ["O", "8f", 0.1913, 0.4448, 0.9386], ["O", "8f", 0.2067, 0.13, 0.6649]], "relaxed_in": "r²SCAN", "starting_structure": "a calculated one from the Alexandria database"}, "ground_state": {"method": "r²SCAN", "program": "dft", "energy_above_hull_meV_per_atom": 23, "magnetic_order": "none"}, "notes_on_the_results": {"notes": ["The remaining notes are on the crystal's structure and ground state.", "The crystal lies 23 meV per atom above another structure of this formula, one from the Materials Project in space group P2_1/c."]}, "run_times": {"this_property": ["r²SCAN single point with band energies, 5 runs (32 atoms, 24 k-points): from 17 s (bands at 37 k-points) to 57 s (bands at 320 k-points) on 16 vCPUs (AMD EPYC), summing to 3.4 min.", "BoltzTraP2, band interpolation and Boltzmann transport (32 atoms, 19 bands, 335 irreducible k-points): 7 s on 4 vCPUs (AMD EPYC).", "Together these used 55 vCPU-minutes."]}}